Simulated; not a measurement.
{"formula": "SrTiO3", "space_group": "Pm-3m", "property": "relaxed structure and ground state", "method": {"name": "SCAN", "program": "VASP 6.6.1", "in_general": "The crystal is relaxed with density functional theory in VASP, a plane-wave PAW code, using SCAN, a meta-GGA functional, with spin. DFT starts from a learned potential's guess (PET-MAD or PET-OMat) where that lies near the starting structure, and from the starting structure too where the guess goes far. A few collinear magnetic orders are tried wherever a moment survives, and the relaxation keeps the starting symmetry unless such an order lowers it. All this is at 0 K, for perfectly ordered crystals, without zero-point energy, spin–orbit coupling, a Hubbard U or long-range dispersion forces. VASP gives the energies, forces and stresses, and our own optimiser moves the atoms and the cell, with the stress corrected for the finite cutoff."}, "structure": {"cell": {"a": 3.897}, "sites": [["Sr", "1a", 0, 0, 0], ["Ti", "1b", 0.5, 0.5, 0.5], ["O", "3c", 0, 0.5, 0.5]], "relaxed_in": "SCAN", "starting_structure": "a measured one from the Crystallography Open Database", "before_relaxation": {"space_group": "Pm-3m", "cell": {"a": 3.905}, "sites": [["Sr", "1a", 0, 0, 0], ["Ti", "1b", 0.5, 0.5, 0.5], ["O", "3c", 0, 0.5, 0.5]]}}, "values": {"volume_Å3_per_atom": 11.84, "density_g_per_cm3": 5.15, "formation_energy_eV_per_atom": -3.487, "band_gap_eV": 2.28, "least_direct_gap_eV": 2.65, "magnetic_order": "none"}, "measured": ["Measured at an unlisted temperature: a = 3.905 Å (Longo et al., Physical Chemistry Chemical Physics, 2010; COD 7212245). The relaxed volume is 0.6% smaller."], "notes_on_the_results": {"notes": ["Relaxed SrTiO₃: space group Pm-3m, 5 atoms in the primitive cell, 11.84 Å³ per atom, 5.15 g/cm³", "Neighbours: Sr has 12 O at 2.76 Å [SrO₁₂ cuboctahedron]. Ti has 6 O at 1.95 Å [TiO₆ octahedron]. O has 2 Ti at 1.95 Å (180° apart) and 4 Sr at 2.76 Å. The shortest Sr–Ti distance is 3.38 Å, Sr–Sr 3.90 Å and Ti–Ti 3.90 Å.", "Formation energy: −3.487 eV per atom, from fcc Sr (space group Fm-3m, ferromagnetic in SCAN, unlike the real metal), ω-Ti (space group P6/mmm, ferrimagnetic in SCAN, unlike the real metal; SCAN puts this form 27 meV per atom lower than hcp Ti) and O₂ molecules.", "Magnetism: no moments survive from a start with parallel spins.", "Band gap (SCAN): 2.28 eV, indirect, from R to Γ. The least direct gap is 2.65 eV, at Γ."]}, "run_times": {"this_calculation": ["VASP, SCAN single point, 2 runs (5 atoms): 40 s (5×5×5 k-mesh, spin-polarised, light settings) and 43 s (500 k-points) on 4 vCPUs (AMD EPYC).", "The learned potential PET-OMat, finite-difference Hessian to precondition DFT's relaxation (5 atoms): 10 s on 4 vCPUs (Intel Xeon).", "VASP, SCAN relaxation (5 atoms, 5×5×5 k-mesh, 3 steps): 1.9 min on 4 vCPUs (AMD EPYC).", "VASP, SCAN single point with band energies (5 atoms, 128 k-points, bands at 49 k-points): 78 s on 4 vCPUs (AMD EPYC).", "Together these used 19 vCPU-minutes."]}}